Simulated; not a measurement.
{"formula": "BaCaCrF7", "space_group": "P2/c", "property": "refractive index and optical absorption", "method": {"name": "r²SCAN+U by independent particles, moved to HSE06's gap, without excitons, local fields, phonons or spin–orbit coupling", "program": "dft", "known_error": "We have no test on magnets, and in our tests on 54 other crystals with direct gaps over 1.2 eV, it missed the refractive index measured below the gap by 3% on average."}, "notes": ["In a magnet one shift for all transitions is crude, and those within an ion's own shell, which colour many such crystals, are missing.", "The onsets share the error of HSE06's gap. In our tests on 44 magnetic insulators of 3d metals, HSE06 missed the measured gap, mostly an edge of absorption, by 0.7 eV on average, and was usually too wide.", "Coordinates of k are in the reciprocal axes of the conventional cell.", "The remaining notes are on the crystal's structure and ground state.", "In our tests on five chlorides and bromides, the gap in r²SCAN with a U was up to 1.5 eV too narrow. We have tested no fluoride, whose gap may be several eV too narrow.", "r²SCAN+U can choose the wrong magnetic order, or give one to a crystal that really has none."], "caution": "Some of these results are doubtful; see the notes after them.", "values": {"refractive_index_at_long_wavelengths": 1.53, "electronic_permittivity": 2.33, "refractive_index_at_589_nm": 1.54, "refractive_index_at_589_nm_by_polarisation": {"nearly perpendicular to the bc plane": 1.53, "along b": 1.53, "at 10° from c": 1.55}, "birefringence_at_long_wavelengths": 0.015, "birefringence_at_589_nm": 0.015, "abbe_number": 84, "onset_of_direct_absorption_at_1_per_μm_eV": 6.09, "onset_above_band_gap_eV": 0.16, "onset_of_direct_absorption_at_10_per_μm_eV": 8.83, "direct_absorption_at_589_nm_per_μm": 0, "efficiency_of_an_ideal_solar_cell_0.5_μm_thick_by_direct_absorption_percent": 0.0}, "structure": {"cell": {"a": 5.409, "b": 5.429, "c": 19.609, "beta": 103.84}, "sites": [["Ba", "4g", 0.1825, 0.2413, 0.4316], ["Ca", "2e", 0, 0.6746, 0.25], ["Ca", "2f", 0.5, 0.2062, 0.25], ["Cr", "4g", 0.3159, 0.2238, 0.6195], ["F", "4g", 0.0055, 0.2845, 0.9436], ["F", "4g", 0.1487, 0.0235, 0.6774], ["F", "4g", 0.2352, 0.3699, 0.3093], ["F", "4g", 0.2502, 0.4973, 0.675], ["F", "4g", 0.3417, 0.0563, 0.0632], ["F", "4g", 0.3733, 0.1307, 0.8155], ["F", "4g", 0.4683, 0.4091, 0.5605]], "relaxed_in": "r²SCAN+U (U = 1 eV on Cr)", "starting_structure": "a calculated one from the Materials Project"}, "ground_state": {"method": "r²SCAN+U", "program": "dft", "energy_above_hull_meV_per_atom": 2, "magnetic_order": "ferromagnetic", "kind_of_order_is_decided_in_this_method": false}, "notes_on_the_results": {"notes": ["Every transition is moved up by 1.76 eV, which makes the least direct gap 5.94 eV, as in HSE06. That is also its band gap, to within 0.02 eV.", "The transition across r²SCAN+U's least direct gap, at the zone-boundary point k = (0.5, 0.5, 0), is forbidden or nearly so: its Kane energy 2|p|²/m is under 0.01 eV. The first transition at that point whose mean Kane energy is 1 eV or more lies 3.04 eV higher.", "Some polarisation reaches 1 per μm at 6.08 eV, but from 6.28 to 7.95 eV none does, and only at 8.13 eV do they all. The first polarisation lies along b and the last at 39° from a, 90° apart. In between, the strongest absorption falls back to 0.00 per μm, at 6.58 eV.", "Up to 13 eV, the mean ε₂, smoothed, has peaks of 1.7 at 9.1 eV and 2.4 at 10.2 eV.", "A weaker band lies below the main absorption, and the onset at 1 per μm may be either's.", "The remaining notes are on the crystal's structure and ground state.", "The magnetic order is undecided, since the lowest states are too close to rank with confidence.", "The gap depends on the order: in r²SCAN+U and on the same k-points, another state, with opposed spins and no net moment, has a gap that is 0.07 eV wider."]}, "run_times": {"this_property": ["HSE06 single point with band energies (40 atoms, 12 k-points, bands at 6 k-points, spin-polarised): 81 s on 32 vCPUs (AMD EPYC).", "r²SCAN+U single point with independent-particle optics, 2 runs (40 atoms, 72 k-points, spin-polarised): 84 s (1 k-point for the optics, 129 empty bands) and 19 min (180 empty bands) on 16 vCPUs (AMD EPYC).", "Together these used 6.1 vCPU-hours."]}}